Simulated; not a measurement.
{"formula": "ScGa", "space_group": "Cmcm", "property": "shifts of the vibrations at Γ with pressure", "method": {"name": "harmonic modes at Γ, from force constants by displacements in r²SCAN, in cells with 2% less and more volume, with the shape and atoms relaxed, in the same magnetic order", "program": "The DFT code, with our own scripts for the modes and their slopes", "known_error": "In our only test on a metal, Sb, the slope was nearly twice the measured one, while in 14 insulators without moments, half of 62 measured slopes, all under 10 cm⁻¹ per GPa, were met within 0.4."}, "notes": ["A Grüneisen parameter is −d ln ν/d ln V, and a slope is that times the frequency over the bulk modulus, both at zero pressure and 0 K.", "In our tests, two codes' Grüneisen parameters differed by up to 0.15 for lines above 170 cm⁻¹, and mostly by up to 0.4 for those from 90 to 150, and none under 90 was compared. For a line near 90 cm⁻¹ that pressure softens fast, they were −5.9 and −4.4.", "In our tests on 20 non-magnetic metals in r²SCAN, 1.5 times the k-points along each axis changed the highest line's Grüneisen parameter by 3% or less in 18, and by 10 and 14% in the other two.", "The k-points can move a metal's low modes far: in our tests a denser mesh raised one by half in one metal, and made a large imaginary one real in another."], "caution": "Some of these results are doubtful; see the notes after them.", "values": {"highest_mode_slope_cm-1_per_GPa": 5.0, "highest_mode_gruneisen_parameter": 1.69, "least_gruneisen_parameter_of_modes_from_50_cm-1": 0.9, "modes": [{"frequency_cm-1": 111, "symmetry": "B1g", "allowed_in": "Raman", "gruneisen_parameter": 1.2, "slope_cm-1_per_GPa": 1.6, "kinetic_energy_and_motion": "Ga 78%, Sc 22%"}, {"frequency_cm-1": 163, "symmetry": "B3g", "allowed_in": "Raman", "gruneisen_parameter": 0.9, "slope_cm-1_per_GPa": 1.8, "kinetic_energy_and_motion": "Sc 62%, Ga 38%"}, {"frequency_cm-1": 170, "symmetry": "Ag", "allowed_in": "Raman", "gruneisen_parameter": 1.04, "slope_cm-1_per_GPa": 2.1, "kinetic_energy_and_motion": "Ga 56%, Sc 44%"}, {"frequency_cm-1": 195, "symmetry": "B1u", "allowed_in": "infrared", "gruneisen_parameter": 1.65, "slope_cm-1_per_GPa": 3.9, "kinetic_energy_and_motion": "Sc 61%, Ga 39%"}, {"frequency_cm-1": 197, "symmetry": "B2u", "allowed_in": "infrared", "gruneisen_parameter": 1.75, "slope_cm-1_per_GPa": 4.2, "kinetic_energy_and_motion": "Sc 61%, Ga 39%"}, {"frequency_cm-1": 207, "symmetry": "B3u", "allowed_in": "infrared", "gruneisen_parameter": 1.56, "slope_cm-1_per_GPa": 3.9, "kinetic_energy_and_motion": "Sc 61%, Ga 39%"}, {"frequency_cm-1": 212, "symmetry": "B1g", "allowed_in": "Raman", "gruneisen_parameter": 1.78, "slope_cm-1_per_GPa": 4.6, "kinetic_energy_and_motion": "Sc 78%, Ga 22%"}, {"frequency_cm-1": 226, "symmetry": "Ag", "allowed_in": "Raman", "gruneisen_parameter": 1.74, "slope_cm-1_per_GPa": 4.8, "kinetic_energy_and_motion": "Sc 56%, Ga 44%"}, {"frequency_cm-1": 241, "symmetry": "B3g", "allowed_in": "Raman", "gruneisen_parameter": 1.69, "slope_cm-1_per_GPa": 5.0, "kinetic_energy_and_motion": "Ga 62%, Sc 38%"}], "bulk_modulus_GPa": 82, "percent_change_of_axes_for_1_percent_of_volume": {"a": 0.4, "b": 0.29, "c": 0.31}}, "structure": {"cell": {"a": 4.039, "b": 10.174, "c": 3.876}, "sites": [["Sc", "4c", 0, 0.1381, 0.25], ["Ga", "4c", 0, 0.4199, 0.25]], "relaxed_in": "r²SCAN", "starting_structure": "a measured one from the Crystallography Open Database"}, "ground_state": {"method": "r²SCAN", "program": "dft", "energy_above_hull_meV_per_atom": 0, "magnetic_order": "ferromagnetic", "kind_of_order_is_decided_in_this_method": false}, "notes_on_the_results": {"notes": ["If it's really a metal, free electrons largely hide the infrared lines.", "A separate calculation of its harmonic spectrum, by frozen waves, found no imaginary mode at its own wavevectors.", "The remaining notes are on the crystal's structure and ground state.", "Learned potentials relaxed some other structures of this formula and put them higher, and DFT didn't calculate them, so one may still be lower.", "The magnetic order is undecided, since the lowest states are too close to rank with confidence. DFT often gives a metal weak moments that the real one lacks, so this one's may not be real."]}, "run_times": {"this_property": ["r²SCAN relaxation in a fixed cell, 6 runs (4 atoms, 2,646 k-points, spin-polarised): from 19 s (1 step) to 39 s (4 steps) on 16 vCPUs (AMD EPYC), summing to 2.8 min.", "r²SCAN finite-difference Γ-point phonons with their ground state, 3 runs (4 atoms, 2,600 k-points, spin-polarised): 4.1 to 4.8 min each on 16 vCPUs (AMD EPYC), summing to 13 min.", "Together these used 4.2 vCPU-hours."]}}